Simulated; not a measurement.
{"formula": "CaB5O8(OH)·H2O", "space_group": "P2_1/c", "property": "point defect", "of": {"defect": "interstitial H"}, "method": {"name": "HSE06 supercell at one k-point, with the atoms held where r²SCAN+rVV10 left them after a search in PBEsol, and corrected for its size", "program": "VASP 6.6.1, with our DFT code for the band gap and the permittivities, and pydefect 0.10.1 for the correction", "known_error": "Hydrogen's levels were 0.09 eV from measured ones on average in eight semiconductors, though in wide gaps it came out deep where a shallow state is also seen."}, "notes": ["Charges from +1 to −1 were calculated, in a supercell of 228 atoms whose images lie 11.2 Å apart. There, at one mean-value k-point, away from Γ, VASP relaxed eleven defect structures with PBEsol, and then, with r²SCAN+rVV10, the best at each charge that the defect held. A relaxation stops, often at its first step in the second functional, once it is predicted to gain under 4 meV more in the first or 8 meV in the second, and that gain is counted. One that runs out of steps may have up to 50 meV left. The size correction (after Kumagai and Oba) uses a static permittivity of 6.0 to 8.0 by axis.", "Only its likeliest places were calculated, so a lower one may have been missed. Only the nearest neighbours are listed, so longer bonds may be left out.", "The remaining notes are on the crystal's structure and ground state.", "The gap in r²SCAN+rVV10 is typically 20 to 30% too narrow, by our tests."], "caution": "Some of these results are doubtful; see the notes after them.", "structure": {"cell": {"a": 6.511, "b": 19.355, "c": 6.513, "beta": 119.4}, "sites": [["Ca", "4e", 0.1813, 0.1933, 0.0414], ["H", "4e", 0.1213, 0.0391, -0.0542], ["H", "4e", 0.1764, 0.5426, 0.093], ["H", "4e", 0.374, 0.0519, 0.1571], ["B", "4e", 0.0872, 0.155, 0.551], ["B", "4e", 0.2222, 0.6841, 0.3487], ["B", "4e", 0.3229, 0.6716, 0.0417], ["B", "4e", 0.3239, 0.0491, 0.6478], ["B", "4e", 0.4866, 0.6599, 0.7685], ["O", "4e", 0.0099, 0.1912, 0.3204], ["O", "4e", 0.0921, 0.6659, 0.8764], ["O", "4e", 0.1082, 0.0813, 0.5249], ["O", "4e", 0.2149, 0.0718, 0.0677], ["O", "4e", 0.2724, 0.6905, 0.5745], ["O", "4e", 0.3, 0.1884, 0.7257], ["O", "4e", 0.3337, 0.5217, 0.1632], ["O", "4e", 0.3902, 0.6721, 0.282], ["O", "4e", 0.4733, 0.5855, 0.7393], ["O", "4e", 0.5023, 0.6781, 0.9968]], "relaxed_in": "r²SCAN+rVV10", "starting_structure": "a measured one from the Crystallography Open Database"}, "values": {"host_band_gap_eV": 7.33, "stable_charges": [1, -1], "transition_levels": [{"charges": "+1/-1", "above_valence_band_eV": 4.25, "below_conduction_band_eV": 3.08}]}, "ground_state": {"method": "r²SCAN+rVV10", "program": "our DFT code", "energy_above_hull_meV_per_atom": 8, "magnetic_order": "none"}, "notes_on_the_results": {"notes": ["VASP then ran HSE06 on three of the defect's structures and on the perfect cell, with the atoms held. Those are the states that were stable in r²SCAN or might become so, and the hybrid hasn't tested any other charge. The valence-band top is the perfect cell's highest level, moved by r²SCAN's step from its k-point to the true top, and the gap of 7.3 eV is HSE06's by our DFT code.", "As the Fermi level rises through the gap, the defect's charge goes from +1 to −1. (+1/−1) lies 4.25 eV above the valence-band top and 3.08 eV below the conduction-band bottom. It takes more than one electron at once (negative U), and there the charge 0 lies 1.61 eV higher.", "Counting from the valence-band top, the study from r²SCAN+rVV10's energies, in the same gap, has (+1/−1) at 4.16 eV.", "At a charge of +1, it has 1 O at 0.99 Å, and one H atom has moved 0.9 Å away from it. At a charge of −1, it has 1 B at 1.22 Å.", "HSE06 often makes so wide a gap too narrow, by a few tenths of an eV or, in the widest, by over 2 eV, so levels may lie further from one edge or both than is given, and one just inside the true gap may be missed."]}, "run_times": {"this_property": ["Our DFT code, r²SCAN single point, 2 runs (76 atoms): 13 s (12 k-points) and 36 s (72 k-points) on 16 vCPUs (AMD EPYC).", "Our DFT code, r²SCAN single point with band energies, 4 runs (76 atoms): from 15 s (12 k-points, bands at 10 k-points) to 41 s (12 k-points, bands at 54 k-points) on 16 vCPUs (AMD EPYC), summing to 97 s.", "Our DFT code, HSE06 single point with band energies (76 atoms, 9 k-points, bands at 1 k-point): 2.4 min on 32 vCPUs (AMD EPYC).", "Our DFT code, r²SCAN DFPT Γ-point phonons, permittivity and Born charges with their ground state (76 atoms, 12 k-points, further k-points of its own for the field's response): 4.3 min on 16 vCPUs (AMD EPYC).", "pydefect, finite-size charge corrections, 13 runs: 2 to 5 s each on 4 vCPUs (AMD EPYC), summing to 45 s.", "Its runs, timed or not, include those on the perfect crystal, and the semilocal search for the defect's structures."]}}